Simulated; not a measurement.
{"formula": "BaPt2BiSb", "space_group": "P2_1/m", "property": "plasma frequency and Fermi velocity", "method": {"name": "r²SCAN+rVV10", "program": "The DFT code and BoltzTraP2 26.3.1", "known_error": "In our tests on 28 metals, its plasma frequencies missed the measured ones by 13% in the median and were mostly too high, most of all in the magnets Fe and FeSn, at 1.7 and 2.6 times the measured."}, "notes": ["BoltzTraP2 interpolated the bands from 4809 irreducible k-points. The sums over the Fermi surface are at 300 K, without spin–orbit coupling. The plasma frequency is Drude's, unscreened. All electrons are taken to have one mean free path λ, which isn't calculated. Correlations that make electrons heavier are left out."], "values": {"plasma_frequency_eV": 3.95, "rms_fermi_velocity_1e5_m_per_s": 5.55, "resistivity_times_mean_free_path_1e-16_ohm_m2": 18.7, "lowest_plasma_frequency_eV": 2.64, "highest_plasma_frequency_eV": 4.51, "resistivity_times_mean_free_path_along_best_axis_1e-16_ohm_m2": 14.6, "resistivity_times_mean_free_path_along_worst_axis_1e-16_ohm_m2": 43.5}, "structure": {"cell": {"a": 4.865, "b": 4.768, "c": 10.719, "beta": 91.56}, "sites": [["Ba", "2e", 0.244, 0.25, 0.2397], ["Pt", "2e", 0.2527, 0.25, 0.6379], ["Pt", "2e", 0.8073, 0.25, 0.0015], ["Bi", "2e", 0.7493, 0.25, 0.5008], ["Sb", "2e", 0.291, 0.25, 0.8849]], "relaxed_in": "r²SCAN+rVV10", "starting_structure": "a calculated one from the Open Quantum Materials Database"}, "ground_state": {"method": "r²SCAN+rVV10", "program": "dft", "energy_above_hull_meV_per_atom": 0, "magnetic_order": "none"}, "notes_on_the_results": {"notes": ["The plasma frequency is 4.51 eV along b, 4.42 at 4° from the normal to the bc plane and 2.64 at 4° from c, with a root mean square of 3.95. On their own k-mesh, these sums have 0.48 states per eV and atom at the Fermi level.", "The resistivity times λ is 43.5 × 10⁻¹⁶ Ω m² at 4° from c and 14.6 across that direction, with a harmonic mean of 18.7."]}, "run_times": {"this_property": ["r²SCAN+rVV10 single point with band energies, 13 runs (10 atoms, 168 k-points): from 15 s (bands at 241 k-points) to 54 s (bands at 1,202 k-points) on 16 vCPUs (AMD EPYC), summing to 7.0 min.", "BoltzTraP2, band interpolation and Boltzmann transport, 4 runs (10 atoms, 5 bands): from 3 s (88 irreducible k-points) to 17 s (1,700 irreducible k-points) on 4 vCPUs (AMD EPYC), summing to 32 s.", "BoltzTraP2, band interpolation and Boltzmann transport (10 atoms, 5 bands, 4,809 irreducible k-points): 61 s on 32 vCPUs (AMD EPYC).", "Together these used 2.5 vCPU-hours."]}}